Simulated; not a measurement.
{"formula": "Ti12NiZn3", "space_group": "P4/mmm", "property": "plasma frequency and Fermi velocity", "method": {"name": "r²SCAN", "program": "The DFT code and BoltzTraP2 26.3.1", "known_error": "In our tests on 28 metals, its plasma frequencies missed the measured ones by 13% in the median and were mostly too high, most of all in the magnets Fe and FeSn, at 1.7 and 2.6 times the measured."}, "notes": ["BoltzTraP2 interpolated the bands from 540 irreducible k-points. The sums over the Fermi surface are at 300 K, without spin–orbit coupling. The plasma frequency is Drude's, unscreened. All electrons are taken to have one mean free path λ, which isn't calculated. Correlations that make electrons heavier are left out.", "These are the figures of the magnetic order that is given, and can change much with that order.", "The remaining notes are on the crystal's structure and ground state.", "r²SCAN can give a metal moments that are too large, or that the real one lacks, and can choose the wrong order."], "caution": "The crystal's structure or ground state is in some doubt; see the notes after the results.", "structure": {"cell": {"a": 4.007, "c": 15.78}, "sites": [["Ti", "1a", 0, 0, 0], ["Ti", "1b", 0, 0, 0.5], ["Ti", "2g", 0, 0, 0.2463], ["Ti", "4i", 0, 0.5, 0.1191], ["Ti", "4i", 0, 0.5, 0.3737], ["Ni", "1c", 0.5, 0.5, 0], ["Zn", "1d", 0.5, 0.5, 0.5], ["Zn", "2h", 0.5, 0.5, 0.2468]], "relaxed_in": "r²SCAN", "starting_structure": "a calculated one from the Alexandria database"}, "values": {"plasma_frequency_eV": 1.82, "rms_fermi_velocity_1e5_m_per_s": 1.45, "resistivity_times_mean_free_path_1e-16_ohm_m2": 24.4, "lowest_plasma_frequency_eV": 1.7, "highest_plasma_frequency_eV": 1.87, "resistivity_times_mean_free_path_along_best_axis_1e-16_ohm_m2": 23.1, "resistivity_times_mean_free_path_along_worst_axis_1e-16_ohm_m2": 27.2, "spin_polarisation_of_current_percent": 10}, "ground_state": {"method": "r²SCAN", "program": "dft", "energy_above_hull_meV_per_atom": 65, "magnetic_order": "ferrimagnetic", "kind_of_order_is_decided_in_this_method": false}, "notes_on_the_results": {"notes": ["The plasma frequency is 1.87 eV in the ab plane and 1.70 along c, with a root mean square of 1.82.", "The resistivity times λ is 23.1 × 10⁻¹⁶ Ω m² in the ab plane and 27.2 along c, with a harmonic mean of 24.4.", "The mean plasma frequency is 1.35 eV for the majority spin and 1.22 eV for the minority spin, which add in squares. In these sums the two spins have 0.46 and 0.49 states per eV and atom, with root-mean-square velocities of 1.55 and 1.36 × 10⁵ m/s. With one relaxation time, the current's spin polarisation is 10%, in favour of the majority spin.", "The remaining notes are on the crystal's structure and ground state.", "The magnetic order is undecided, since the lowest states are too close to rank with confidence."]}, "run_times": {"this_property": ["r²SCAN single point with band energies, 7 runs (16 atoms, 1,152 k-points, spin-polarised): from 3.3 min to 6.3 min (both of those: bands at 320 k-points) on 16 vCPUs (Intel Xeon), summing to 34 min.", "BoltzTraP2, band interpolation and Boltzmann transport, 4 runs (16 atoms, 28 bands): from 5 s (225 irreducible k-points) to 10 s (540 irreducible k-points) on 4 vCPUs (AMD EPYC), summing to 28 s.", "Together these used 9.0 vCPU-hours."]}}